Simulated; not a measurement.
{"formula": "NaUIBr4", "space_group": "C2/m", "property": "magnetic ground state among collinear orders", "method": {"name": "r²SCAN+U (U = 1 eV on uranium)", "program": "dft", "known_error": "On oxides and halides of Ce and uranium we have tested it on only two measured magnets, which are too few to give its error."}, "notes": ["The moments are spins alone, and a site's is that within a sphere whose radius is about 0.4 of its atom's shortest bond.", "A label such as Br3 counts that element's sites, in the structure's order.", "The values with spin–orbit coupling rest on a further run, with no atom moved and the spins started along c. All the others leave it out. A small change in an actinide's spin doesn't show that the coupling matters little.", "The moments on uranium are the spins alone, without the orbital moment, which opposes the spin and is usually as large or larger. The real moments on uranium, and their order, may be quite different, or they may vanish.", "In our tests on UO₂, CeO₂ and CeF₃, the gap in r²SCAN+U was about 1 to 3 eV too narrow (against the measured gaps in Chen and Kaltsoyannis, J. Phys. Chem. C 126, 11426, 2022; Lukens et al., Chemical Science, 2023; and Itoh et al., Journal of Luminescence, 2009).", "With spin–orbit coupling a gap in r²SCAN+U is usually too narrow, so it needn't be nearer the real one than the gap without."], "caution": "Some of these results are doubtful; see the notes after them.", "structure": {"cell": {"a": 12.997, "b": 9.354, "c": 10.585, "beta": 112.14}, "sites": [["Na", "4i", 0.1155, 0, 0.3954], ["U", "4i", 0.3621, 0, 0.7875], ["I", "4i", 0.3763, 0, 0.0868], ["Br", "4i", 0.1281, 0, 0.6794], ["Br", "4i", 0.3608, 0, 0.5289], ["Br", "8j", 0.1297, 0.2082, 0.1985]], "relaxed_in": "r²SCAN+U (U = 1 eV on uranium)", "starting_structure": "a calculated one from the Alexandria database"}, "values": {"magnetic_order": "antiferromagnetic", "kind_of_order_is_decided_in_this_method": false, "net_moment_μB_per_formula_unit": 0.0, "site_moments_μB": {"U": [1.95, -1.95], "Br3": [0.04, -0.04]}, "with_spin_orbit": {"sizes_of_spin_moments_μB": {"U": 1.84}}, "without_it_on_the_same_k_points": {"sizes_of_spin_moments_μB": {"U": 1.95}}, "list_of_orders": [{"order": "the ground state's order (spins opposed in none of the U–U pairs at 4.58 Å, half at 7.35 Å and half at 7.78 Å)", "energy_meV_per_magnetic_atom": -0.2}, {"order": "parallel spins", "energy_meV_per_magnetic_atom": 0}, {"order": "spins opposed in none of the U–U pairs at 4.58 Å, all at 7.35 Å and none at 7.78 Å", "energy_meV_per_magnetic_atom": 0.0}, {"order": "spins opposed in none of the U–U pairs at 4.58 Å, all at 7.35 Å and all at 7.78 Å", "energy_meV_per_magnetic_atom": 0.1}, {"order": "spins opposed in all of the U–U pairs at 4.58 Å, half at 7.35 Å and half at 7.78 Å", "energy_meV_per_magnetic_atom": 0.8}]}, "ground_state": {"method": "r²SCAN+U", "program": "dft", "energy_above_hull_meV_per_atom": 40}, "notes_on_the_results": {"notes": ["By their coarse meshes of k-points, the list's energies can be several meV off.", "The magnetic order is undecided, since the lowest states are too close to rank with confidence. One of them has a net moment of 2.0 μB per formula unit, and the values are for another. Spins are parallel out to 4.58 Å, and opposed in half of the U–U pairs at 7.35 Å and in half at 7.78 Å. The spins form (111) layers 1.6 to 3.7 Å apart, two up and two down.", "This is the lowest state found from 11 collinear starts. The list's distances and energies, per U, are from rougher runs with fewer k-points, on the structure relaxed from parallel spins. With the full k-points, and relaxed only where that promised a gain, this state lies 0.3 meV per U below parallel spins. Relaxing this order promised next to no gain, so its structure is the one to which the parallel start relaxed. In the rougher runs, an opposed order at +0.8 meV per U has a gap in r²SCAN+U that is 0.13 eV wider than parallel spins'. The list leaves out further states, from +0.1 up.", "The electrons with a U may settle in several states, and this is the lowest that a search found in this cell.", "The ground state's band edges weren't searched for again with spin–orbit coupling, so its gap with that may be too wide."]}}